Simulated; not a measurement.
{"formula": "YHfRu2", "space_group": "P4/mmm", "property": "Bader charges", "method": {"name": "r²SCAN, with Bader's analysis of the density", "program": "our DFT code", "known_error": "In our tests on over 100 crystals, our DFT code's and VASP's mean charges of an element differed by 0.01 e in the median, and by about 0.3 e at most, in perchlorates, where our DFT code's match a calculation with all the electrons."}, "notes": ["A Bader charge is not an oxidation state: in a salt it's usually smaller, and in an alloy it also counts how the atoms share the space.", "Our own script averages the atoms' charges, and gives any maximum of the density on a bond between two like atoms of a non-metal or metalloid to those atoms.", "Electrons between the atoms, as in an electride, count as an atom's unless the density has a maximum there.", "The values leave out spin–orbit coupling."], "caution": "The crystal's structure or ground state is in some doubt; see the notes after the results.", "structure": {"cell": {"a": 3.288, "c": 6.701}, "sites": [["Y", "1a", 0, 0, 0], ["Hf", "1b", 0, 0, 0.5], ["Ru", "2h", 0.5, 0.5, 0.2706]], "relaxed_in": "r²SCAN", "starting_structure": "a calculated one from the Alexandria database"}, "values": {"mean_charges_e": {"Y": 1.51, "Hf": 1.56, "Ru": -1.53}, "mean_basin_volumes_Å3": {"Y": 14.1, "Hf": 13.1, "Ru": 22.6}}, "ground_state": {"method": "r²SCAN", "program": "our DFT code", "energy_above_hull_meV_per_atom": 6, "magnetic_order": "none"}, "notes_on_the_results": {"notes": ["The remaining notes are on the crystal's structure and ground state.", "Learned potentials relaxed some other structures of this formula and put them higher, and DFT didn't calculate them, so one may still be lower."]}, "run_times": {"this_property": ["Our DFT code, r²SCAN single point with Bader charges (4 atoms, 2,744 k-points): 19 s on 4 vCPUs (AMD EPYC)."]}}